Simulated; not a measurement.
{"formula": "PdAsS", "space_group": "P2_13", "property": "core-level binding energy in X-ray photoemission", "of": {"line": "Pd 3d5/2"}, "method": {"name": "HSE06 without the valence electrons' spin–orbit coupling, with a core electron lifted to the Fermi level on one atom in a supercell of 24 atoms, and the valence electrons relaxed (ΔSCF)", "program": "dft", "known_error": "In our tests without moments, this calculation in HSE06 put 15 measured lines of elements past Ti too low by 0.4 to 2.8 eV, so only differences between one element's crystals should be set against measurements."}, "notes": ["The energies are the calculation's own, with no measured line to set their scale. In the supercell, the DFT code's search for a lower state of the electrons was off. Satellites, vibrations and surfaces are left out."], "values": {"binding_energy_from_the_fermi_level_eV": 334.37, "counted_from": "the Fermi level"}, "structure": {"cell": {"a": 5.992}, "sites": [["Pd", "4a", 0.249, 0.249, 0.249], ["As", "4a", 0.6382, 0.6382, 0.6382], ["S", "4a", 0.8563, 0.8563, 0.8563]], "relaxed_in": "r²SCAN", "starting_structure": "a measured one from the Crystallography Open Database"}, "ground_state": {"method": "r²SCAN", "program": "dft", "energy_above_hull_meV_per_atom": 0, "magnetic_order": "none"}, "notes_on_the_results": {"notes": ["The same calculation in plain r²SCAN gives 336.75 eV. Part of that difference is the core's own, and alike in all of the element's crystals."]}, "run_times": {"this_property": ["HSE06 single point (12 atoms, 128 k-points): 46 s on 16 vCPUs (AMD EPYC).", "HSE06 ΔSCF core-level binding energy from a ground state and a spin-polarised core-hole run (24 atoms, 4×4×4 k-mesh): 19 min on 16 vCPUs (AMD EPYC).", "r²SCAN single point (12 atoms, 128 k-points): 15 s on 4 vCPUs (AMD EPYC).", "r²SCAN ΔSCF core-level binding energy from a ground state and a spin-polarised core-hole run (24 atoms, 4×4×4 k-mesh): 60 s on 16 vCPUs (AMD EPYC).", "Together these used 5.6 vCPU-hours."]}}